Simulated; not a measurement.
{"formula": "Sr2ZnGaN", "space_group": "P2_1/m", "property": "orbital make-up of the electronic states", "method": {"name": "r²SCAN, with Löwdin's projections of the states", "program": "our DFT code", "known_error": "In our tests on 61 crystals, our DFT code and VASP agreed within 0.05 eV on a centre and 1 point on a share nine times in ten, but another choice of orbitals often changes a share by 10 to 60% of itself, and typically moves a centre by 0.1 eV, or by 0.3 for an early metal's d and 0.7 for a metal's p."}, "notes": ["Our DFT code projects the states on free atoms' orbitals, made orthogonal by Löwdin's method, and our own script averages over energy, so counts and shares are approximate.", "A shell's centre is the mean energy of the middle 80% of its filled states, over all its element's atoms, and its marks are the means around their 10% and 90% points. Its count includes its share of the bonds, so a formally empty shell has one too.", "What a shell has below the lowest energy that is counted, as in the 2s bands of N, O and F, is left out, so its count can be short.", "In our tests against measurement (in arXiv:1505.05245 and arXiv:2007.11150), r²SCAN put the d states of Zn and Cd 1.6 to 3.2 eV too high.", "Energies are from the Fermi level, and states are counted down to −12 eV, or −17 for Zn 3d and Ga 4s. A shell may have gaps between its marks, so its centre is a mean and needn't be a level. Weight in a distant band can pull a mark far out, and the centre too.", "Densities of states are of both spins, and are converged to about 5%, except beside narrow peaks and in dips. Those at the Fermi level are averaged over about 0.1 eV, so beside a steep edge they take in its tail.", "The rest of the states lies in shells that aren't named, such as most elements' outer s, or in no orbital, as between the atoms. Most metals' empty p shells aren't projected on, so their neighbours' counts and shares take in part of that weight.", "The empty d shell of Sr is projected on for the shares, and not for the counts.", "The d shell of Sr is wide enough to take in part of the neighbours' states, so its weight at the Fermi level can be too high."], "caution": "The crystal's structure or ground state is in some doubt; see the notes after the results.", "structure": {"cell": {"a": 7.441, "b": 3.857, "c": 8.884, "beta": 110.6}, "sites": [["Sr", "2e", 0.182, 0.25, 0.3753], ["Sr", "2e", 0.1906, 0.25, 0.971], ["Zn", "2e", 0.5523, 0.25, 0.7432], ["Ga", "2e", 0.6857, 0.25, 0.2911], ["N", "2e", 0.8278, 0.25, 0.8272]], "relaxed_in": "r²SCAN", "starting_structure": "a calculated one from the Alexandria database"}, "values": {"filled_shells": {"Zn 3d": {"electrons_per_atom": 9.9, "centre_eV": -7.06, "lower_mark_eV": -7.3, "upper_mark_eV": -6.8}, "Ga 4s": {"electrons_per_atom": 1.7, "centre_eV": -5.66, "lower_mark_eV": -7.4, "upper_mark_eV": -2.6}, "Ga 4p": {"electrons_per_atom": 2.9, "centre_eV": -1.16, "lower_mark_eV": -3.9, "upper_mark_eV": -0.2}, "N 2p": {"electrons_per_atom": 4.8, "centre_eV": -1.92, "lower_mark_eV": -3.6, "upper_mark_eV": -0.8}}, "states_at_the_fermi_level_per_eV_per_atom": 0.26, "mean_states_per_eV_per_atom_in_ranges_from_the_fermi_level": {"−1.5 to 0 eV": 0.51, "−0.3 to 0 eV": 0.63, "0 to 0.3 eV": 0.24, "0 to 1.5 eV": 0.24}, "shares_at_the_fermi_level_percent": {"Ga 4p": 53, "Sr 4d": 25, "N 2p": 13, "Zn 3d": 1, "Ga 4s": 1, "the rest": 7}, "states_at_the_fermi_level_per_eV_per_atom_of_its_element": {"Sr 4d": 0.16, "Zn 3d": 0.015, "Ga 4s": 0.015, "Ga 4p": 0.7, "N 2p": 0.17}}, "ground_state": {"method": "r²SCAN", "program": "our DFT code", "energy_above_hull_meV_per_atom": 84, "magnetic_order": "antiferromagnetic"}, "notes_on_the_results": {"notes": ["Within 1.5 eV of the Fermi level the density of states, per eV and atom and averaged over about 0.1 eV, is highest (0.97) at the lower end of that range. Within 1.5 eV of the Fermi level it is lowest (0.087) at +1.15 eV.", "The remaining notes are on the crystal's structure and ground state.", "Only some starts reach its moments, and DFT often gives such a metal moments that the real one lacks, so this one's may not be real.", "In its magnetic order, a distortion strains the crystal by up to 0.4% and shifts atoms by up to 0.01 Å, which is averaged out in the structure that is given."]}, "run_times": {"this_property": ["Our DFT code, r²SCAN single point with density of states, 2 runs (20 atoms, 150 k-points, 800-point k-mesh for the density of states, spin-polarised): 4.2 to 4.5 min each on 16 vCPUs.", "Of these, the runs added for the analysis of the shells (methods run: r²SCAN) used 72 vCPU-minutes.", "Of these, the runs added for the analysis of the Fermi level (methods run: r²SCAN) used 66 vCPU-minutes.", "A calculation may also rest on runs that weren't added for it."]}}